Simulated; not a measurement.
{"material": "amorphous SiO₂/largely crystalline HfO₂ with an oxide layer of Dy, at 3.6×10¹⁴ cations/cm²", "family": "thinner and thicker dipole layers between amorphous silica and largely crystalline hafnia", "design": {"dopant": "Dy", "codopant": null, "share": 50, "cations": 4}, "added_cations_1e14_per_cm2": {"Dy": 3.63}, "method": "Learned potentials made this structure. NEP89 quenched the two films, and PET-MAD relaxed them, and then, with every mass set to 25 u, melted the middle of the stack at 5000 K, held it at 3200 K for 4.5 ps, cooled it to 1400 K in 9 ps and then to 100 K, and relaxed it. r²SCAN in our DFT code at 500 eV (PAW, Γ point, dipole correction) then relaxed it for up to 12 steps, towards 0.12 eV/Å. Atoms tagged 0 stayed where the potentials put them, and those tagged 2 moved as one body. The undoped stacks' and crystalline oxides' values were calculated beforehand in our DFT code, with the same PAW files. A threshold shift is the vacuum step of a blank, which is the same stack with a layer of HfO₂, less this stack's. The learned potential is poor for open 4f shells, so it melted Y in place of Dy, and only the DFT relaxation tells the two apart. There Dy is trivalent, with its 4f electrons held in the core, so their levels are left out of the gap. The blank's layer has as many cations as this one. What HSE06 adds to the blank is taken from a blank with eight. No cell was tested for whether bonds still join the silica to the hafnia.", "check_against_measurements": "At this dose the method failed its check. With La, Al and Y, mean shifts from the blank were 0.165 V off, where predicting no shift gives 0.166, though the three came out in the measured order. From the stack with no layer, which wasn't the check's zero, they were 0.05 V off. The measured values were interpolated or scaled from other doses, and the other elements and quantities are unchecked at this one. Measured with Dy alone, in other stacks: about −0.25 V from a 1 nm cap, of which an unknown share reached the interface (Van Elshocht et al., Journal of Vacuum Science and Technology B 27, 209, 2009).", "limits": "There is no silicon channel, gate metal or fixed charge, and the layer was put at the interface by hand. The potentials have no explicit long-range electrostatics. PET-MAD's energies favour large dipoles more than r²SCAN's do, so it probably exaggerates differences between layers. The slab's free faces can set its gap. The melt's height is fixed by an assumed volume for each oxide, which the added thickness mostly repeats.", "note": "This is one small glass. Its step scatters from glass to glass by 0.6 to 1.2 V, depending on the layer, so only the mean of many is a prediction. A state's shares are as our DFT code divides it among the atoms, and another division would give other shares.", "caution": "Some of these results are doubtful; see the notes after them.", "zero_of_the_shifts": "The blank only adds HfO₂ to HfO₂, which should shift nothing, yet its vacuum step lies 0.21 ± 0.05 V from that of the stack with no layer, for an unknown cause. So the zero of these shifts is unsure by about that much, and those from the blank were mostly more negative than the measured ones. This layer's mean shift is negative from the blank and positive from the stack with no layer, so the calculation doesn't show which way it moves a threshold.", "threshold_shift_of_all_cells_V": {"mean": -0.096, "standard_error": 0.072, "cells": 127, "mean_from_the_stack_with_no_layer": 0.116}, "r2SCAN": {"vacuum_step_hafnia_less_silica_eV": -1.236, "slab_gap_eV": 4.01, "highest_filled_state_shares": {"O": 0.95, "Si": 0.0, "Hf": 0.04, "Dy": 0.0}, "lowest_empty_state_shares": {"O": 0.47, "Si": 0.01, "Hf": 0.45, "Dy": 0.07}, "threshold_shift_V": -0.295, "largest_force_left_eV_per_angstrom": 0.138, "dopants": {"Dy": {"effective_coordination_number": 4.85, "oxygen_bond_angstrom": 2.259, "share_of_its_oxygens_on_Si": 0.4, "share_of_its_oxygens_on_Hf": 0.73}}, "Si_O_Si_bridges": 41, "oxygens_on_one_Si": 14, "O_O_bonds": 0}, "structure_from_the_learned_potentials": {"cell_angstrom": [10.5, 10.5, 28.0], "elements": "O O O O O O Si O Si Si Si O O O O O Si Si Si O O O O O O Si Si Si O O O Si O O O O Si O O O O Si O O O O Si Si O O Si Si O O Si O O O O O Si Si Si Si O O O Si O O O Si O O Hf O O Hf Hf Hf O O O Hf O O O O Hf O O O Hf O O Hf O O O O Hf O Hf O O Hf O O O O O O Hf Hf Hf O Hf Hf O O O Hf Hf O Hf O O O Hf O Hf O O O O O O O O Hf Hf O O Hf Dy O O Dy Dy O O Dy O O", "tags": "0100011001001011101011011001110111101000011011110111000011000001101010102222111211211221221221212221112212222111221111111222111212112121212222111111111111", "positions_angstrom": [[2.609, 7.785, 8.25], [7.421, 2.344, 10.728], [5.663, 5.964, 8.466], [4.306, 8.141, 6.301], [8.296, 1.01, 6.138], [5.628, 6.909, 11.413], [7.912, 0.836, 11.096], [8.242, 5.737, 7.461], [5.286, 4.387, 8.4], [10.24, 4.114, 11.862], [10.488, 8.053, 6.415], [6.395, 3.799, 7.391], [4.978, 0.767, 12.651], [2.153, 3.563, 5.681], [5.364, 3.739, 9.87], [1.054, 9.632, 9.634], [2.271, 2.684, 11.696], [8.825, 5.439, 5.975], [1.269, 8.098, 9.123], [3.838, 4.085, 7.738], [5.815, 3.651, 12.494], [4.317, 4.851, 14.439], [0.274, 1.742, 5.971], [9.078, 3.752, 12.909], [5.254, 2.423, 14.721], [6.728, 1.001, 6.468], [0.624, 3.317, 6.216], [7.869, 9.196, 15.731], [7.718, 7.106, 9.69], [9.478, 0.534, 10.688], [6.477, 1.127, 8.096], [5.73, 0.253, 9.227], [2.544, 1.104, 11.595], [6.908, 10.319, 10.306], [4.596, 1.014, 10.072], [6.797, 8.0, 7.485], [0.885, 3.353, 9.353], [1.538, 8.068, 5.897], [9.853, 0.628, 8.166], [2.889, 5.972, 6.226], [6.051, 10.086, 6.044], [1.249, 6.937, 12.066], [1.012, 1.759, 9.54], [4.785, 4.361, 5.321], [7.415, 4.955, 10.96], [2.197, 3.673, 10.363], [3.998, 0.366, 11.447], [0.109, 0.432, 9.543], [9.567, 6.902, 5.677], [10.155, 4.003, 10.24], [4.663, 3.484, 13.608], [7.195, 6.578, 11.142], [9.976, 4.324, 5.646], [4.895, 9.647, 8.366], [7.15, 6.618, 8.278], [6.222, 2.207, 5.484], [0.472, 8.034, 12.925], [1.32, 7.166, 10.461], [7.487, 4.775, 5.212], [0.604, 3.731, 7.77], [3.409, 4.463, 6.204], [5.507, 8.925, 7.047], [6.265, 3.812, 5.77], [6.501, 3.645, 11.031], [0.372, 5.541, 12.337], [0.049, 7.833, 8.067], [0.733, 2.828, 12.333], [2.859, 7.511, 6.666], [8.173, 7.138, 12.247], [9.984, 9.557, 6.066], [8.095, 0.822, 12.702], [9.77, 0.587, 6.559], [8.833, 3.604, 20.774], [1.84, 8.855, 20.781], [7.084, 10.269, 21.259], [3.584, 1.209, 22.788], [3.515, 9.458, 14.118], [5.074, 0.23, 14.6], [2.127, 3.474, 18.633], [5.335, 2.356, 22.362], [9.272, 7.354, 18.004], [5.673, 4.892, 16.873], [3.589, 8.9, 22.739], [9.549, 1.79, 13.578], [6.931, 10.164, 14.863], [1.837, 6.134, 20.971], [7.086, 6.46, 22.783], [7.387, 5.591, 14.91], [7.085, 5.019, 21.258], [1.836, 3.606, 20.777], [0.126, 4.864, 19.106], [5.338, 3.602, 20.775], [3.585, 10.268, 21.262], [7.228, 4.666, 19.181], [8.835, 8.853, 20.777], [4.382, 7.852, 12.612], [0.087, 6.46, 22.785], [5.334, 0.882, 20.973], [7.086, 1.21, 22.784], [0.412, 0.623, 14.458], [5.879, 6.686, 15.734], [1.439, 9.856, 16.734], [8.834, 2.357, 22.359], [3.587, 3.651, 22.733], [2.695, 6.719, 12.836], [1.838, 7.604, 22.363], [1.836, 0.883, 20.973], [0.085, 1.211, 22.786], [3.587, 6.458, 22.784], [0.824, 6.51, 15.415], [4.799, 0.201, 16.593], [3.56, 4.826, 19.153], [0.086, 10.27, 21.262], [3.586, 5.019, 21.257], [0.161, 6.125, 17.384], [6.947, 10.163, 19.101], [5.398, 3.971, 18.59], [2.713, 5.652, 15.419], [6.518, 2.381, 17.895], [3.826, 2.375, 18.428], [8.645, 10.115, 16.91], [5.336, 7.606, 22.359], [1.836, 2.356, 22.361], [0.085, 8.901, 22.737], [5.219, 0.696, 18.352], [3.829, 6.946, 16.155], [0.213, 2.411, 18.236], [8.836, 0.88, 20.971], [1.85, 9.133, 18.549], [5.334, 8.854, 20.774], [8.648, 9.058, 18.661], [10.483, 9.94, 19.048], [5.336, 6.131, 20.969], [9.094, 4.6, 16.969], [7.083, 8.902, 22.734], [1.928, 4.525, 16.907], [7.086, 3.653, 22.735], [3.564, 10.127, 19.095], [0.083, 3.652, 22.732], [0.085, 5.02, 21.259], [8.836, 7.606, 22.362], [8.836, 6.132, 20.971], [1.596, 7.268, 18.142], [9.037, 3.666, 18.658], [9.188, 6.611, 13.936], [3.245, 3.234, 12.848], [9.09, 8.487, 14.974], [7.163, 3.605, 15.74], [10.371, 0.912, 16.646], [5.625, 7.749, 14.11], [3.85, 9.272, 11.331], [1.415, 9.151, 14.598], [8.902, 2.193, 15.366], [6.965, 8.144, 16.626]]}, "structure_after_r2SCAN": {"cell_angstrom": [10.5, 10.5, 28.0], "elements": "O O O O O O Si O Si Si Si O O O O O Si Si Si O O O O O O Si Si Si O O O Si O O O O Si O O O O Si O O O O Si Si O O Si Si O O Si O O O O O Si Si Si Si O O O Si O O O Si O O Hf O O Hf Hf Hf O O O Hf O O O O Hf O O O Hf O O Hf O O O O Hf O Hf O O Hf O O O O O O Hf Hf Hf O Hf Hf O O O Hf Hf O Hf O O O Hf O Hf O O O O O O O O Hf Hf O O Hf Dy O O Dy Dy O O Dy O O", "tags": "0100011001001011101011011001110111101000011011110111000011000001101010102222111211211221221221212221112212222111221111111222111212112121212222111111111111", "positions_angstrom": [[2.609, 7.785, 8.25], [7.488, 2.397, 10.603], [5.663, 5.964, 8.466], [4.306, 8.141, 6.301], [8.296, 1.01, 6.138], [5.74, 7.03, 11.646], [7.898, 0.881, 11.058], [8.242, 5.737, 7.461], [5.286, 4.387, 8.4], [10.272, 4.24, 11.847], [10.488, 8.053, 6.415], [6.395, 3.799, 7.391], [4.96, 0.698, 12.603], [2.153, 3.563, 5.681], [5.35, 3.726, 9.859], [1.068, 9.652, 9.617], [2.221, 2.674, 11.643], [8.825, 5.439, 5.975], [1.275, 8.113, 9.116], [3.838, 4.085, 7.738], [5.864, 3.557, 12.446], [4.4, 4.786, 14.344], [0.274, 1.742, 5.971], [9.074, 3.95, 12.869], [5.244, 2.389, 14.64], [6.728, 1.001, 6.468], [0.624, 3.317, 6.216], [8.086, 9.497, 15.64], [7.673, 7.144, 9.697], [9.424, 0.434, 10.676], [6.477, 1.127, 8.096], [5.703, 0.27, 9.221], [2.491, 1.088, 11.585], [6.85, 10.36, 10.332], [4.538, 1.025, 10.038], [6.797, 8.0, 7.485], [0.858, 3.389, 9.354], [1.538, 8.068, 5.897], [9.853, 0.628, 8.166], [2.889, 5.972, 6.226], [6.051, 10.086, 6.044], [1.32, 7.006, 12.048], [0.885, 1.803, 9.631], [4.785, 4.361, 5.321], [7.37, 5.003, 10.938], [2.205, 3.663, 10.312], [3.946, 0.359, 11.406], [0.071, 0.419, 9.558], [9.567, 6.902, 5.677], [10.189, 4.158, 10.226], [4.656, 3.411, 13.508], [7.25, 6.623, 11.187], [9.976, 4.324, 5.646], [4.895, 9.647, 8.366], [7.15, 6.618, 8.278], [6.222, 2.207, 5.484], [0.556, 8.157, 12.819], [1.377, 7.164, 10.438], [7.487, 4.775, 5.212], [0.604, 3.731, 7.77], [3.409, 4.463, 6.204], [5.507, 8.925, 7.047], [6.265, 3.812, 5.77], [6.528, 3.652, 10.975], [0.481, 5.606, 12.387], [0.049, 7.833, 8.067], [0.699, 2.904, 12.302], [2.859, 7.511, 6.666], [8.364, 7.11, 12.198], [9.984, 9.557, 6.066], [8.043, 0.984, 12.658], [9.77, 0.587, 6.559], [8.968, 4.038, 20.624], [1.975, 9.289, 20.631], [7.218, 10.703, 21.109], [3.718, 1.643, 22.638], [3.405, 9.5, 14.011], [5.185, 0.081, 14.528], [2.252, 3.898, 18.482], [5.47, 2.79, 22.212], [9.6, 7.804, 17.927], [5.764, 5.322, 16.784], [3.724, 9.334, 22.589], [9.41, 2.011, 13.602], [7.15, 10.538, 14.885], [1.971, 6.567, 20.821], [7.221, 6.894, 22.633], [7.349, 5.88, 14.754], [7.22, 5.453, 21.108], [1.971, 4.039, 20.627], [0.336, 5.346, 18.974], [5.473, 4.036, 20.625], [3.719, 10.702, 21.113], [7.351, 5.024, 19.0], [8.97, 9.287, 20.627], [4.378, 8.035, 12.685], [0.222, 6.894, 22.636], [5.469, 1.316, 20.824], [7.22, 1.644, 22.634], [0.318, 0.894, 14.415], [6.062, 7.056, 15.665], [1.548, 10.271, 16.614], [8.969, 2.791, 22.209], [3.721, 4.085, 22.583], [2.762, 6.735, 12.852], [1.972, 8.038, 22.213], [1.97, 1.317, 20.823], [0.22, 1.645, 22.636], [3.722, 6.892, 22.634], [0.988, 6.926, 15.262], [4.86, 0.272, 16.494], [3.686, 5.234, 18.999], [0.22, 10.704, 21.112], [3.72, 5.453, 21.107], [0.475, 6.578, 17.24], [7.084, 10.604, 18.933], [5.49, 4.334, 18.464], [2.812, 5.873, 15.055], [6.45, 2.75, 17.572], [3.9, 2.752, 18.285], [8.896, 10.405, 16.777], [5.471, 8.039, 22.209], [1.97, 2.79, 22.211], [0.219, 9.335, 22.587], [5.318, 1.03, 18.158], [3.991, 7.149, 15.689], [0.319, 2.9, 18.106], [8.97, 1.314, 20.821], [1.986, 9.568, 18.419], [5.468, 9.288, 20.624], [8.802, 9.437, 18.545], [10.608, 10.407, 18.914], [5.471, 6.565, 20.819], [9.395, 5.196, 16.774], [7.218, 9.336, 22.584], [2.064, 4.918, 16.716], [7.22, 4.087, 22.585], [3.676, 10.557, 18.972], [0.217, 4.086, 22.582], [0.22, 5.454, 21.109], [8.971, 8.039, 22.212], [8.971, 6.566, 20.822], [1.941, 7.713, 17.97], [9.235, 4.243, 18.434], [9.307, 6.704, 13.964], [3.237, 3.228, 12.756], [9.231, 8.703, 14.838], [6.896, 3.768, 15.534], [10.498, 1.315, 16.602], [5.746, 8.436, 14.136], [3.801, 9.255, 11.259], [1.283, 9.37, 14.538], [8.826, 2.569, 15.372], [7.203, 8.448, 16.581]]}, "notes_on_the_results": {"known_limit": "Where our DFT code holds a lanthanide's 4f shell in the core, it uses pslibrary's PAW files with an added f projector. That projector was set by agreement with VASP, so a repeat in VASP isn't wholly independent. "}, "run_times": ["melt and quench of 2 cells with the learned potential PET-MAD, 64 runs (154 atoms): 2,453 to 8,651 s each on 4 vCPUs (AMD EPYC, Intel Xeon).", "r²SCAN relaxation in our DFT code, 128 runs (154 atoms): 119 to 1,497 s each on 16 vCPUs (AMD EPYC, Intel Xeon).", "HSE06 single point in our DFT code, 4 runs (154 atoms): 420 to 805 s each on 16 vCPUs (AMD EPYC, Intel Xeon)."]}